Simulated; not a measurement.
{"material": "amorphous Sb₁₉S₈₁", "family": "selector and phase-change alloys", "design": {"base": "S", "second": "Sb", "second_percent": 19, "third": null, "third_percent": 0, "fourth": null, "fourth_percent": 0}, "nominal_atomic_percent": {"S": 81.0, "Sb": 19.0}, "method": "One cell of this glass. A learned potential (a NEP) made a melt of about 100 atoms at 1400 K. The DFT code then cooled it on r²SCAN+rVV10's own forces, from 1200 to 300 K at 14 K/ps under 0.3 GPa, at Γ, with large-core PAW datasets, a cutoff of 300 eV, a smearing of 0.15 eV, steps of 7 fs and a loose convergence of the electrons. It then relaxed the atoms and the volume at 0 K, with its usual datasets. One cell's values scatter about the glass's. The load was chosen to bring six trial glasses near their measured densities when a learned potential cooled them. So fast a quench leaves more disorder than a real glass has, and the composition may really crystallise or unmix. The DFT code calculated the cells in r²SCAN+rVV10 at Γ, without spin. A cell counts as relaxed if no force is over 0.15 eV/Å. A learned potential proposes how the ions follow a strain or a field, and directions in which it slides are pinned. That can leave one cell's modulus a fifth too high. The moduli are Voigt's averages, an upper bound. Neighbours are counted within 0.4 Å of the sum of their covalent radii but not across four-membered rings, and their means are over the atoms. The mean bond length averages each kind of bond's median. The formation energy is from the elements' crystals, in the same build and at the same cutoff but on their own k-meshes, with no correction. The electrons' responses are plain r²SCAN's. ε∞ and the Born charges are by perturbation theory, on a shifted 2×2×2 mesh. The spectrum is the DFT code's, of independent electrons on a 2×2×2 mesh, with the empty bands raised by HSE06's shift. Tauc's line is fitted where α is 100,000 to 400,000 per cm. The index is at 1550 nm, from that spectrum alone. The index leaves out the defects' absorption, below the Tauc gap or under 0.25 eV in r²SCAN. From that cut up to the foot of the range of Tauc's fit, or to 0.2 eV above the cut if that is higher, ε₂ is capped by a curve of Tauc's form, (1 − cut/E)², which is scaled to meet the spectrum there, so that ε₂ falls to zero with no step. That shape is a choice. The cut, and the share of ε₂ that the cap keeps, are the whole glass's. A nearly gapless cell's index can be a fifth from the others'. In plain r²SCAN this cell's gap is 1.61 eV at Γ, but 1.55 eV on the spectrum's mesh, so a gap at Γ overstates its band gap.", "check_against_measurements": "None of these values has been checked against measurements.", "atoms_in_the_cell": {"S": 79, "Sb": 18}, "density_g_per_cm3": 2.924, "youngs_modulus_gpa": null, "mean_coordination": 2.186, "mean_bond_length_angstrom": 2.28, "formation_energy_ev_per_atom": -0.046, "static_dielectric_constant": 8.7, "refractive_index": 2.359, "tauc_gap_ev": 2.221, "bulk_modulus_gpa": null, "shear_modulus_gpa": null, "electronic_dielectric_constant": 5.701, "hse06_gap_between_levels_at_gamma_ev": 2.198, "failures": [], "structure_relaxed_by_dft": {"cubic_cell_side_angstrom": 13.896, "positions_angstrom": {"S": [[2.45, 1.678, 5.399], [12.822, 8.562, 11.669], [12.501, 3.985, 8.824], [13.365, 5.06, 4.349], [8.921, 0.938, 7.224], [13.743, 12.942, 10.754], [10.317, 13.305, 7.095], [0.086, 9.276, 10.103], [11.006, 9.1, 8.543], [9.293, 12.458, 13.839], [9.488, 8.898, 4.457], [7.948, 4.287, 6.826], [8.911, 8.873, 8.354], [11.88, 3.649, 4.162], [9.988, 0.233, 10.552], [9.263, 5.799, 7.044], [2.875, 5.971, 2.483], [11.968, 5.827, 13.551], [2.059, 11.739, 3.719], [1.448, 11.779, 8.053], [7.067, 0.15, 7.106], [0.247, 3.195, 11.8], [11.561, 10.074, 6.809], [1.301, 0.22, 13.584], [1.82, 9.549, 1.044], [4.74, 7.294, 11.737], [13.111, 5.88, 6.223], [12.401, 2.204, 12.168], [1.783, 7.733, 13.882], [6.31, 7.664, 6.052], [12.558, 10.755, 0.519], [3.128, 12.146, 9.245], [12.115, 11.922, 2.154], [3.691, 12.047, 4.959], [5.651, 9.723, 9.71], [6.716, 9.883, 13.294], [0.65, 10.527, 4.589], [1.892, 8.278, 10.038], [8.279, 5.331, 3.426], [5.297, 11.043, 4.191], [0.087, 3.02, 1.542], [1.207, 6.245, 1.267], [4.878, 0.839, 1.142], [7.14, 2.515, 9.802], [4.01, 1.914, 11.279], [8.582, 6.923, 8.739], [3.2, 2.607, 3.745], [11.757, 13.886, 1.567], [1.075, 8.536, 4.222], [8.591, 10.465, 5.329], [6.692, 2.202, 4.333], [4.018, 1.153, 6.623], [3.444, 9.334, 6.874], [2.867, 4.942, 10.184], [11.543, 8.867, 5.204], [8.161, 6.751, 12.089], [6.375, 13.429, 9.012], [10.656, 13.064, 5.084], [8.513, 3.641, 2.295], [6.47, 4.443, 9.909], [7.333, 6.196, 13.861], [2.832, 6.066, 6.353], [3.251, 1.026, 2.303], [12.755, 1.889, 4.727], [6.652, 0.277, 12.389], [1.664, 13.449, 11.697], [13.331, 0.32, 9.29], [0.153, 4.71, 7.701], [8.93, 12.234, 4.305], [8.674, 2.182, 3.734], [6.735, 8.267, 2.762], [6.187, 13.31, 1.942], [11.732, 5.591, 9.854], [0.647, 13.51, 7.53], [4.509, 2.838, 7.693], [9.065, 3.177, 12.777], [4.376, 5.24, 1.299], [0.666, 10.891, 0.021], [9.632, 8.838, 0.917]], "Sb": [[7.985, 0.545, 0.552], [1.838, 2.64, 13.684], [6.376, 4.615, 4.886], [5.179, 11.449, 8.013], [4.788, 8.614, 4.323], [4.716, 4.294, 11.693], [7.77, 10.269, 1.636], [1.317, 7.967, 6.63], [2.664, 2.628, 9.373], [8.939, 9.05, 12.489], [13.785, 0.866, 2.679], [4.559, 7.284, 7.734], [5.23, 7.512, 0.331], [11.238, 3.511, 0.064], [3.733, 9.489, 11.288], [13.439, 6.104, 11.603], [9.535, 2.653, 10.439], [8.299, 12.635, 11.497]]}}, "notes_on_the_results": {"why_null": "Values of youngs_modulus_gpa, bulk_modulus_gpa and shear_modulus_gpa that aren't known to be sound are left out."}, "run_times": ["melt and quench on a learned NEP in LAMMPS, and an anneal on PET-MAD-S 1.6, of which only 4 hot melts are used here, 6 runs (97 to 104 atoms): 1,050 to 1,598 s each on 4 vCPUs (AMD EPYC).", "r²SCAN+rVV10 dynamics in the DFT code, for one of a quench's four stages, 16 runs (97 to 104 atoms): 264 to 473 s each on one H100.", "r²SCAN+rVV10 relaxation, 4 runs (97 to 104 atoms): 125 to 486 s each on 8 vCPUs (Intel Xeon).", "r²SCAN optical spectrum and HSE06 levels in the DFT code, 4 runs (97 to 104 atoms): 58 to 155 s each on 16 vCPUs (AMD EPYC, Intel Xeon).", "r²SCAN+rVV10 elastic constants in the DFT code, with the ions' moves proposed by the learned potential PET-MAD-S 1.6, 4 runs (97 to 104 atoms): 154 to 297 s each on 16 vCPUs (AMD EPYC, Intel Xeon).", "r²SCAN response to a field in the DFT code, 4 runs (97 to 104 atoms): 14 to 21 s each on one H100.", "r²SCAN+rVV10 force constants in the DFT code, along moves proposed by the learned potential PET-MAD-S 1.6, 4 runs (97 to 104 atoms): 106 to 226 s each on 16 vCPUs (AMD EPYC, Intel Xeon)."]}